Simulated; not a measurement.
{"formula": "YPd15Sb4", "space_group": "P4/mmm", "property": "orbital make-up of the electronic states", "method": {"name": "r²SCAN, with Löwdin's projections of the states", "program": "our DFT code", "known_error": "In our tests on 61 crystals, our DFT code and VASP agreed within 0.05 eV on a centre and 1 point on a share nine times in ten, but another choice of orbitals often changes a share by 10 to 60% of itself, and typically moves a centre by 0.1 eV, or by 0.3 for an early metal's d and 0.7 for a metal's p."}, "notes": ["Our DFT code projects the states on free atoms' orbitals, made orthogonal by Löwdin's method, and our own script averages over energy, so counts and shares are approximate.", "A shell's centre is the mean energy of the middle 80% of its filled states, over all its element's atoms, and its marks are the means around their 10% and 90% points. Its count includes its share of the bonds, so a formally empty shell has one too.", "Energies are from the Fermi level, and states are counted down to −12 eV, or −17 for Y 4d, Sb 5s and Sb 5p. A shell may have gaps between its marks, so its centre is a mean and needn't be a level. Weight in a distant band can pull a mark far out, and the centre too.", "Densities of states are of both spins, and are converged to about 5%, except beside narrow peaks and in dips. Those at the Fermi level are averaged over about 0.1 eV, so beside a steep edge they take in its tail.", "The rest of the states lies in shells that aren't named, such as most elements' outer s, or in no orbital, as between the atoms. Most metals' empty p shells aren't projected on, so their neighbours' counts and shares take in part of that weight.", "The d shell of Y is wide enough to take in part of the neighbours' states, so its weight in the filled states and at the Fermi level can be too high.", "These states are calculated without spin–orbit coupling, which would split Sb 5p."], "values": {"filled_shells": {"Y 4d": {"electrons_per_atom": 2.0, "centre_eV": -3.09, "lower_mark_eV": -5.0, "upper_mark_eV": -1.1}, "Pd 4d": {"electrons_per_atom": 9.4, "centre_eV": -3.08, "lower_mark_eV": -5.0, "upper_mark_eV": -1.4}, "Sb 5s": {"electrons_per_atom": 1.6, "centre_eV": -10.12, "lower_mark_eV": -11.7, "upper_mark_eV": -2.0}, "Sb 5p": {"electrons_per_atom": 3.1, "centre_eV": -5.01, "lower_mark_eV": -6.6, "upper_mark_eV": -1.3}}, "states_at_the_fermi_level_per_eV_per_atom": 0.51, "mean_states_per_eV_per_atom_in_ranges_from_the_fermi_level": {"−1.5 to 0 eV": 0.62, "−0.3 to 0 eV": 0.36, "0 to 0.3 eV": 0.66, "0 to 1.5 eV": 0.44}, "shares_at_the_fermi_level_percent": {"Pd 4d": 54, "Sb 5p": 29, "Y 4d": 2, "Sb 5s": 2, "the rest": 13}, "states_at_the_fermi_level_per_eV_per_atom_of_its_element": {"Y 4d": 0.2, "Pd 4d": 0.37, "Sb 5s": 0.04, "Sb 5p": 0.75}}, "structure": {"cell": {"a": 4.053, "c": 20.005}, "sites": [["Y", "1a", 0, 0, 0], ["Pd", "1c", 0.5, 0.5, 0], ["Pd", "2e", 0, 0.5, 0.5], ["Pd", "2h", 0.5, 0.5, 0.2046], ["Pd", "2h", 0.5, 0.5, 0.4009], ["Pd", "4i", 0, 0.5, 0.1044], ["Pd", "4i", 0, 0.5, 0.3017], ["Sb", "2g", 0, 0, 0.2003], ["Sb", "2g", 0, 0, 0.4001]], "relaxed_in": "r²SCAN", "starting_structure": "a calculated one from the Alexandria database"}, "ground_state": {"method": "r²SCAN", "program": "our DFT code", "energy_above_hull_meV_per_atom": 54, "magnetic_order": "none"}, "notes_on_the_results": {"notes": ["Within 1.5 eV of the Fermi level the density of states, per eV and atom and averaged over about 0.1 eV, is highest (1.28) at the lower end of that range. Within 1.5 eV of the Fermi level it is lowest (0.25) at −0.40 eV."]}, "run_times": {"this_property": ["Our DFT code, r²SCAN single point with density of states (20 atoms, 243 k-points, 1,024-point k-mesh for the density of states): 1.9 min on 16 vCPUs (Intel Xeon)."]}}